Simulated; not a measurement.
{"formula": "Mg2HfO4", "space_group": "C2/m", "property": "spin–orbit splittings at the band edges", "method": {"name": "r²SCAN with spin–orbit coupling", "program": "dft", "known_error": "In our tests on 11 semiconductors with no atom heavier than tellurium, r²SCAN's split-off energies were typically 5% under the measured ones (in Carrier and Wei, arXiv:cond-mat/0403409), while its gaps are usually too narrow, and its spin splittings have had only one test against measurement (Sakano et al., arXiv:1205.3005)."}, "notes": ["The bands, and so the gap, were made self-consistent with spin–orbit coupling, with no atom moved.", "The crystal has an inversion, which with time reversal keeps every level twofold, so no band's spins are split.", "The remaining notes are on the crystal's structure and ground state.", "The gap in r²SCAN is typically 20 to 30% too narrow, by our tests."], "structure": {"cell": {"a": 10.979, "b": 3.302, "c": 5.133, "beta": 106.39}, "sites": [["Mg", "4i", 0.3538, 0, 0.4777], ["Hf", "2a", 0, 0, 0], ["O", "4i", 0.1628, 0, 0.3217], ["O", "4i", 0.4478, 0, 0.2057]], "relaxed_in": "r²SCAN", "starting_structure": "a calculated one from the Alexandria database"}, "values": {"r²SCAN_gap_without_the_coupling_eV": 4.42, "r²SCAN_gap_with_the_coupling_eV": 4.42, "valence_top_at": "Γ", "conduction_bottom_at": "Γ", "valence_spin_splitting_meV": 0, "valence_spin_splitting_coefficient_α_eV_Å": 0, "conduction_spin_splitting_meV": 0, "conduction_spin_splitting_coefficient_α_eV_Å": 0}, "ground_state": {"method": "r²SCAN", "program": "dft", "energy_above_hull_meV_per_atom": 90, "magnetic_order": "none"}, "notes_on_the_results": {"notes": ["Without the coupling, neither edge is a threefold level that lies clear of the other bands, so no split-off energy is given."]}, "run_times": {"this_property": ["r²SCAN+SOC single point with band energies (7 atoms, 120 k-points, with a search for the band edges over many further k-points): 7 s on 16 vCPUs (AMD EPYC)."]}}